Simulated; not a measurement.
{"formula": "Ti2PbC", "space_group": "P6_3/mmc", "property": "Bader charges", "method": {"name": "r²SCAN, with Bader's analysis of the density", "program": "our DFT code", "known_error": "In our tests on over 100 crystals, our DFT code's and VASP's mean charges of an element differed by 0.01 e in the median, and by about 0.3 e at most, in perchlorates, where our DFT code's match a calculation with all the electrons."}, "notes": ["A Bader charge is not an oxidation state: in a salt it's usually smaller, and in an alloy it also counts how the atoms share the space.", "Our own script averages the atoms' charges, and gives any maximum of the density on a bond between two like atoms of a non-metal or metalloid to those atoms.", "Electrons between the atoms, as in an electride, count as an atom's unless the density has a maximum there.", "The values leave out spin–orbit coupling."], "values": {"mean_charges_e": {"Ti": 1.49, "Pb": -0.82, "C": -2.16}, "mean_basin_volumes_Å3": {"Ti": 10.2, "Pb": 27.6, "C": 14.4}}, "structure": {"cell": {"a": 3.216, "c": 13.919}, "sites": [["Ti", "4f", "1/3", "2/3", 0.5774], ["Pb", "2c", "1/3", "2/3", 0.25], ["C", "2a", 0, 0, 0]], "relaxed_in": "r²SCAN", "starting_structure": "a calculated one from the Materials Project"}, "ground_state": {"method": "r²SCAN", "program": "our DFT code", "energy_above_hull_meV_per_atom": 0, "magnetic_order": "none"}, "run_times": {"this_property": ["Our DFT code, r²SCAN single point with Bader charges (8 atoms, 900 k-points): 11 s on 4 vCPUs (AMD EPYC)."]}}